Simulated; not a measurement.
{"formula": "NaVS2", "space_group": "R-3m", "property": "electric field gradients and quadrupole couplings", "method": {"name": "r²SCAN", "program": "dft", "known_error": "In our tests on 74 crystals, none a known magnet or with a U, 83 quadrupole couplings lay typically 10% from the measured ones, but small ones can be far off, and in four salts with nearly degenerate d orbitals Fe's Mössbauer splittings were mostly 1.6 to 3 times too large."}, "notes": ["The gradients are for atoms at rest. Vzz is the tensor's principal value of largest size. A coupling is the size of eQVzz/h, for the isotope's tabulated quadrupole moment Q (Stone, IAEA, INDC(NDS)-0833, 2021).", "The gradients are those of the magnetic state, whose order, uneven filling of the orbitals or slight distortion can give a site a gradient or an asymmetry that the structure's symmetry forbids. Where it makes a site's atoms differ, the largest is given. An NQR line leaves out the hyperfine field of that order, which would split it.", "The remaining notes are on the crystal's structure and ground state.", "Without a U, r²SCAN can turn an insulating sulfide or selenide with moments into a metal, as r²SCAN did GaV₄S₈ in our tests, though most such metals had no gap in HSE06 either.", "r²SCAN can give a metal moments that are too large, or that the real one lacks, and can choose the wrong order."], "caution": "Some of these results are doubtful; see the notes after them.", "structure": {"cell": {"a": 3.577, "c": 19.586}, "sites": [["Na", "3a", 0, 0, 0], ["V", "3b", 0, 0, 0.5], ["S", "6c", 0, 0, 0.2355]], "relaxed_in": "r²SCAN", "starting_structure": "a calculated one from the Materials Project"}, "values": {"sites": {"Na": {"Vzz_1e21_V_per_m2": -0.41, "asymmetry": 0.39, "Vzz_axis": "along c", "isotope": "23Na", "quadrupole_coupling_size_MHz": 1.03, "highest_NQR_line_MHz": 0.527}, "V": {"Vzz_1e21_V_per_m2": -5.47, "asymmetry": 0.45, "isotope": "51V", "quadrupole_coupling_size_MHz": 6.88, "highest_NQR_line_MHz": 1.44}, "S": {"Vzz_1e21_V_per_m2": -2.03, "asymmetry": 0.4, "isotope": "33S", "quadrupole_coupling_size_MHz": 3.4, "highest_NQR_line_MHz": 1.74}}}, "ground_state": {"method": "r²SCAN", "program": "dft", "energy_above_hull_meV_per_atom": 0, "magnetic_order": "ferromagnetic", "kind_of_order_is_decided_in_this_method": false}, "notes_on_the_results": {"notes": ["At V and S, a coarser mesh of k-points may change the gradient by up to a quarter, or by 0.04 × 10²¹ V/m² where it is small.", "The remaining notes are on the crystal's structure and ground state.", "The magnetic order is undecided, since the lowest states are too close to rank with confidence.", "A distortion to a lower symmetry strains the crystal by up to 1.5%, which is averaged out in the structure that is given."]}, "run_times": {"this_property": ["r²SCAN single point with electric field gradients, 2 runs (16 atoms, spin-polarised): 48 s (324 k-points) and 1.8 min (735 k-points) on 16 vCPUs (AMD EPYC)."]}}